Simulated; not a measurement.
{"film": "amorphous In–Zn oxide (In:Zn = 1:3)", "defect": "an oxygen vacancy", "series": "Oxygen vacancies in amorphous In–Zn oxide (In:Zn = 1:3), from site to site", "method": "Plane-wave PAW DFT in our DFT code, at the one k-point (¼, ¼, ¼) and at the film's own fixed lattice. r²SCAN found the structures, with the middle of a smooth cutoff at 330 eV in the searches and then at 540 eV. HSE06, DD-PBE0 and HISS are single points at those structures, at 510 eV. DD-PBE0 has 1/ε∞ = 0.252 of exact exchange, by the film's calculated ε∞, and HISS is a double range-separated hybrid. An even number of electrons was relaxed without spin, and then tested for a lower magnetic state in r²SCAN, but in the hybrids only at saddles with a narrow gap. \"HSE06, relaxed\" is no single point, but has each structure converged again in HSE06. At each charge DFT relaxed starting structures about the site, and for a full shell that stayed there a learned potential proposed more. The lowest form at the site was taken, which needn't be the lowest in the cell. Where hops were searched, it then settled, step by step, into any lower minimum that it reaches with its electrons kept, either over less than 0.2 eV or, if that minimum is no hop away, by a way no higher than its lowest hop. Values are for the settled form unless they say otherwise. A vacancy lies at that O site of the perfect film which is left over when all O are matched to those by the least movement, so it can move while trapped electrons stay on some of the same metals. An ionised one often settles at another site, and its main level then includes that move. Annealing, which wasn't done, would let an ionised one find lower sites and the glass close up further about it, and so raise its levels. A formation energy has the Fermi level at the conduction edge, counts O from ½O₂ and H from ½H₂ at rest, and has Kumagai and Oba's correction for a charge's images. A level (q/q′) is the Fermi level at which those charges tie. Levels are counted from the same method's conduction edge in the perfect cell, with its atoms at rest, so a negative one is in the gap and a positive one in the band. That edge is at Γ, from a 2×2×2 mesh. Electrons that spread over more than a quarter of the atoms are the band's, and give no value. Atoms' shares and charges, lengths and harmonic wavenumbers are r²SCAN's. A free energy adds the ideal gas and three modes for each atom that comes or goes, and no other change in the film's vibrations or edges. To see whether the glass itself had relaxed, each full shell's form was undone, with any missing O put back in the best of up to 25 holes. A form one hop away wasn't, and may include such a gain. It's the end of one of the lowest few hops, and others may end lower. In, Ga and Zn count as bonded to O within 2.65, 2.35 and 2.5 Å, and to H within 2.45, 2.2 and 2.25. A bond to O is broken or made if it passes that by 0.15 Å on both sides. Coordinates are in Å from the O, the vacant site, the H or the middle of two H.", "film's_making": "The film is modelled by 7 cubic, periodic and stoichiometric cells of 153 atoms, with no surface and no hydrogen of their own. A learned potential cooled each from a melt, at 30 K/ps from 1,900 to 700 K, at no pressure. Most compositions were cooled more slowly, but those like this one then tend to crystallise. 3 more of this film's cells were dropped for beginning to crystallise. r²SCAN relaxed the cells to zero pressure, though a cube keeps a shear stress of about 1 GPa, and aged them: it put a vacancy (neutral, and +2) or a proton at each O, or a hydride beside each metal atom, relaxed, undid that and relaxed again, and kept any form that was over 0.04 eV lower with no O–O or metal–metal bond. A wider search can still find lower ones. A sputtered or ALD film isn't made so, and its structure may differ.", "known_errors": "At 34 sites r²SCAN's search was repeated with twice the effort and another seed. Of their 60 forms, 49 kept their energy within 0.05 eV. Seven came out lower, by up to 0.4 eV (about 30% of r²SCAN's gap), and four higher, by up to 0.75. Forms in five compositions were relaxed again in cells eight times as large, in r²SCAN at the lower cutoff and with no new search. Some bare vacancies then gave their electrons to the band, and fell by 0.4 to 1.5 eV (30% of r²SCAN's gap or more), so the small cell can hold forms that a film wouldn't. They were all three neutral ones whose filled level lay within 0.3 eV of the conduction edge, three of 13 from there to 0.7, and seven of nine at +1 within 0.6, but none of 13 deeper forms. With electrons kept at the defect, 39 levels moved by 0.05 eV (root mean square; 4% of that gap), and 81 formation energies by 0.06, but 20 others, in which more than five atoms move over 0.5 Å, by 0.18 (15%). At the same structures, 16 r²SCAN levels differed in VASP by 0.04 eV, and 40 formation energies by 0.07 (root mean squares; 3 and 5% of the gap). From each method's conduction edge, 29 levels lay on average 0.57 eV higher in r²SCAN than in the RPA with G₀W₀'s edge, and 0.40 higher in HSE06 (19 and 14% of G₀W₀'s gap). DD-PBE0's and HISS's differed from the RPA's by 2 and 5% of it (root mean squares), though their gaps are 17% wider. Where the ionised vacancy barely stays at its site, how far it settles depends on the search. ", "lab_check": "We found no measured thermodynamic level or formation energy of this defect in an amorphous film, so those and their trends with composition are unchecked. In crystalline ZnO, each method makes the vacancy deep, with no stable +1 charge, as is observed. Its filled level's depth there was 32% (1.0 eV) less than its absorption peak's energy in HSE06, which misses our bar of 0.8 eV, and 9 to 11% less in DD-PBE0 and HISS. With no bar set, 53 neutral vacancies' filled levels in amorphous InGaZnO₄ were compared with the mean optical depths of states in two sorts of transistor, which were put down to vacancies only by comparison with DFT. On average HSE06's were 17 and 31% too shallow, DD-PBE0's 36 and 13% too deep, and HISS's within 15%. HSE06's gap of amorphous InGaZnO₄ is 21% under measured ones, and DD-PBE0's and HISS's are 8 to 9% over.", "cell": {"atoms": "In18 Zn54 O81", "side_Å": 12.4, "film's_density_g/cm³": 6.03}, "site": "cell 5, site 138 (In3Zn), an O that was chosen at random, apart from its cell's others", "that_O_in_the_perfect_film": {"its_metals_(and_how_many_O_each_has)": "In at 2.08 Å (5 O), In at 2.11 Å (5 O), Zn at 2.15 Å (4 O), In at 2.35 Å (6 O)", "Bader_charge_e": -1.25, "electron's_potential_energy_over_the_mean_at_O_eV": -0.06, "atoms_within_3.5_Å_xyz": "O 0.00 0.00 0.00; In -1.83 0.03 -0.99; In 1.12 0.36 -1.75; Zn 1.01 -1.46 1.22; In -0.10 1.75 1.57; O 1.17 0.26 2.18; O -0.70 1.55 -2.19; O 0.33 -2.49 -1.28; O -2.08 1.03 2.11; O -1.12 3.24 0.54"}, "cell's_gap_eV": {"r²SCAN": 1.01, "HSE06": 2.14, "DD-PBE0": 2.84, "HISS": 3.02, "HSE06, relaxed": 2.17}, "calculated_static_permittivity_in_the_correction": 13.3, "charges": [{"charge": "+2", "starting_structures": "27, of which 4 went to another place or bonding", "film's_change": {"furthest_move": "O by 1.31 Å", "move_over_0.5_Å": "6 O, 1 Zn and 2 In", "bonds_broken": "1 In–O and 3 Zn–O", "bonds_made": "4 In–O and 3 Zn–O"}, "atoms_within_3.5_Å_xyz": "O 0.22 -1.17 -1.15; O 0.90 0.20 1.70; In -1.68 -0.04 -1.01; Zn 0.78 -1.78 1.19; In 1.30 0.51 -1.95; O -0.60 1.54 -2.07; In -0.17 2.00 1.85; O -2.08 1.04 2.14; O 2.62 1.60 -0.77; O -1.00 -2.87 1.11; O -3.25 -0.92 0.14; In 2.86 1.13 1.62", "formation_energy_eV": {"r²SCAN": 1.76, "HSE06": 2.09, "DD-PBE0": 2.72, "HISS": 3.15, "HSE06, relaxed": 2.09}, "of_which_the_images'_correction_in_r²SCAN_eV": 0.38}, {"charge": "+1", "starting_structures": "3, of which 3 gave electrons to the conduction band", "no_form": "r²SCAN found none here, and the hybrids weren't tried."}, {"charge": "0", "starting_structures": "31, of which 9 gave electrons to the conduction band", "trapped_electrons": {"of_the_highest_filled_level": "In with 3 O has 20% (and gains 0.67 e), In with 4 O has 9% (and gains 0.31 e)", "closest_of_those_metals": "In–In at 2.86 Å, against 3.06 in the perfect film"}, "film's_change": {"furthest_move": "O by 0.90 Å", "move_over_0.5_Å": "2 O, 1 Zn and 1 In", "bonds_broken": "1 Zn–O", "bonds_made": "1 In–O"}, "atoms_within_3.5_Å_xyz": "In -1.61 -0.06 -0.78; O 0.95 0.17 1.75; In 1.05 0.52 -1.67; Zn 1.14 -1.78 1.39; In -0.16 1.97 1.77; O 0.34 -2.40 -1.16; O -0.41 1.97 -2.29; O 2.61 1.59 -0.72; O -2.07 1.04 2.14; O 2.71 -0.84 -1.98; O -3.33 -0.98 0.21; O -2.17 -1.40 -2.36", "trapped_electrons'_Kohn–Sham_level_eV": {"r²SCAN": -0.17, "HSE06": -0.71, "DD-PBE0": -1.36, "HISS": -1.16, "HSE06, relaxed": -0.88}, "formation_energy_eV": {"r²SCAN": 2.72, "HSE06": 2.6, "DD-PBE0": 2.61, "HISS": 3.06, "HSE06, relaxed": 2.58}}], "level_(+2/0)_from_the_conduction_edge_eV": {"r²SCAN": 0.48, "HSE06": 0.25, "DD-PBE0": -0.05, "HISS": -0.05, "HSE06, relaxed": 0.24}, "stable_charge_at_the_conduction_edge,_before_any_hop": {"r²SCAN": "+2", "HSE06": "+2", "DD-PBE0": "0", "HISS": "0", "HSE06, relaxed": "+2"}, "those_methods_agree_on_it": false, "notes": ["At charge +2, the film doesn't go back once the defect is undone, but in r²SCAN stays 0.54 eV over where it began.", "At charge 0, in r²SCAN, the highest filled level lies over the conduction edge or within 0.3 eV of it, so in a larger cell the band may take its electrons.", "At charge 0, r²SCAN's search found a way under 0.2 eV high on which it gives electrons to the conduction band."], "note_on_the_runs": "A run of rough relaxations has up to four, with the time of all and the steps of the longest.", "run_times": ["rough r²SCAN relaxations of a search, in our DFT code, 40 runs (152 to 153 atoms): 53 to 614 s each on 8 vCPUs (AMD EPYC, Intel Xeon).", "relaxations with a learned potential, and not DFT, 2 runs (152 atoms): 7 s each on one shared H100.", "r²SCAN relaxation and single point, in our DFT code, 5 runs (152 to 153 atoms): 200 to 266 s each on 8 vCPUs (AMD EPYC).", "single points in HSE06, DD-PBE0, HISS, with the search for lower states, in our DFT code, 3 runs (152 to 153 atoms): 33 to 50 s each on one H200.", "HSE06 relaxation and single point, in our DFT code, 3 runs (152 to 153 atoms): 17 to 18 s each on one H200.", "the molecule O₂ in each method, in our DFT code (2 atoms): 72 s on one H200.", "r²SCAN force constants by finite differences, in our DFT code (153 atoms): 235 s on 8 vCPUs (AMD EPYC).", "single points in r²SCAN, HSE06, DD-PBE0, HISS, with the search for lower states, in our DFT code (153 atoms): 93 s on one H200.", "single points in HSE06, with the search for lower states, in our DFT code (153 atoms): 32 s on one H200."]}